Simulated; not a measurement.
{"material": "CuAu(101) on IrSi(011) (MnP structure)", "family": "metal films on silicides and a germanide", "design": {"metal": "CuAu(101)", "substrate": "IrSi(011)"}, "interface": "CuAu(101) on IrSi(011) (MnP structure)", "metal_structure": "L1₀", "model": "A clean film on a clean face, at 0 K. It is strained to a common cell with at least six of its atoms to a layer, and never to a smaller one or a multiple of that, even where the two lattices match, so it usually meets the face at many different sites. The work of adhesion is the work to part them, or twice the metal's surface energy if that is less. The contact angle follows from it by the Young–Dupré equation.", "method": "r²SCAN+rVV10 with PAW at 450 eV, in the DFT code. The learned potential PET-MAD searched for the face's reconstruction and the film's placing, and DFT relaxed the lowest that it found, with the ceramic's lower half held and the film's outer layers rigid. There is no dipole correction. Each material's crystal and surface energy, and an insulator's band edges, were calculated once beforehand, and aren't among this design's timed runs.", "check_against_measurements": {"summary": "No measurement of wetting was found for these crystals, so the values are unchecked. On insulating oxides and halides, the same method's changes were 0.73 J/m² off, against 0.84 for predicting none.", "properties": {}}, "warnings": ["The film is perfectly ordered, and none of its elements is let gather at a face. Its contact angle is only formal."], "work_of_adhesion_J_per_m2": 2.61, "work_to_part_J_per_m2": 2.61, "work_to_part_before_sides_relax_J_per_m2": 2.98, "work_to_part_by_PET_MAD_J_per_m2": 1.97, "given_back_as_sides_relax_J_per_m2": {"film": 0.25, "ceramic": 0.11}, "contact_angle_degrees": 31, "metal_surface_energy_J_per_m2": 1.41, "ceramic_surface_energy_mean_of_both_faces_J_per_m2": 2.0, "first_layer_above_highest_ceramic_atom_angstrom": 1.81, "first_layer_to_nearest_ceramic_atom": {"Au–Si": {"least_angstrom": 2.44, "mean_angstrom": 2.62, "film_atoms": 6, "film_atoms_near_the_least": 5, "near_means_within_angstrom": 0.35}, "Au–Ir": {"least_angstrom": 2.8, "mean_angstrom": 2.9, "film_atoms": 6, "film_atoms_near_the_least": 6, "near_means_within_angstrom": 0.35}, "Cu–Si": {"least_angstrom": 2.24, "mean_angstrom": 2.58, "film_atoms": 6, "film_atoms_near_the_least": 3, "near_means_within_angstrom": 0.35}, "Cu–Ir": {"least_angstrom": 2.69, "mean_angstrom": 2.89, "film_atoms": 6, "film_atoms_near_the_least": 5, "near_means_within_angstrom": 0.35}}, "in_the_top_angstrom_of_a_cell_of_the_bare_face": "2 Si and 4 Ir", "area_angstrom2": 78.1, "film_principal_strains": [0.0364, -0.0272], "angle_as_laid_between_film_shortest_in_plane_bond_and_face_shortest_repeat_degrees": 59.5, "k_mesh": [5, 2, 1], "crystals": ["IrSi is indexed in Pnma, with a = 5.536 Å, b = 3.232 Å, c = 6.268 Å, as DFT relaxed it. It started from the Crystallography Open Database's entry 1527672, which PET-MAD relaxed first.", "CuAu is indexed in P4/mmm, with a = 2.845 Å, c = 3.533 Å, as DFT relaxed it. It started from the Crystallography Open Database's entry 9004223, which PET-MAD relaxed first."], "structure_relaxed_by_PET_MAD": {"cell_angstrom": [[5.536, 0.0, 0.0], [0.0, 14.104, 0.0], [0.0, 0.0, 26.786]], "elements": ["Si", "Si", "Si", "Si", "Ir", "Ir", "Ir", "Ir", "Ir", "Ir", "Ir", "Ir", "Si", "Si", "Si", "Si", "Si", "Si", "Si", "Si", "Ir", "Ir", "Ir", "Ir", "Ir", "Ir", "Ir", "Ir", "Si", "Si", "Si", "Si", "Si", "Si", "Si", "Si", "Ir", "Ir", "Ir", "Ir", "Ir", "Ir", "Ir", "Ir", "Si", "Si", "Si", "Si", "Cu", "Cu", "Cu", "Cu", "Cu", "Cu", "Au", "Au", "Au", "Au", "Au", "Au", "Cu", "Cu", "Cu", "Cu", "Cu", "Cu", "Au", "Au", "Au", "Au", "Au", "Au", "Cu", "Cu", "Cu", "Cu", "Cu", "Cu", "Au", "Au", "Au", "Au", "Au", "Au", "Cu", "Cu", "Cu", "Cu", "Cu", "Cu", "Au", "Au", "Au", "Au", "Au", "Au"], "positions_angstrom": [[4.542, 5.687, 5.501], [4.542, 12.739, 5.501], [3.764, 2.162, 5.5], [3.764, 9.214, 5.5], [0.044, 0.661, 6.12], [0.044, 7.713, 6.12], [2.728, 4.188, 6.122], [2.728, 11.24, 6.122], [5.46, 3.663, 6.328], [5.46, 10.715, 6.328], [2.848, 0.137, 6.325], [2.848, 7.189, 6.325], [1.053, 5.709, 6.996], [1.053, 12.761, 6.996], [1.719, 2.183, 6.997], [1.719, 9.235, 6.997], [4.516, 0.158, 8.15], [4.516, 7.21, 8.15], [3.79, 3.684, 8.152], [3.79, 10.736, 8.152], [0.01, 2.192, 8.902], [0.01, 9.244, 8.902], [2.758, 5.718, 8.902], [2.758, 12.77, 8.902], [5.527, 5.219, 9.144], [5.537, 12.274, 9.167], [2.78, 1.701, 9.148], [2.774, 8.783, 9.108], [1.054, 0.19, 9.959], [1.03, 7.276, 9.862], [1.719, 3.714, 9.926], [1.738, 10.761, 10.001], [3.805, 5.153, 10.998], [3.816, 12.25, 11.058], [4.541, 1.662, 11.041], [4.501, 8.747, 11.023], [0.062, 3.708, 11.84], [0.01, 10.727, 11.902], [2.757, 0.192, 11.879], [2.725, 7.233, 11.627], [5.5, 6.629, 11.845], [5.52, 13.755, 12.018], [2.844, 3.172, 11.92], [2.786, 10.213, 12.097], [1.036, 1.71, 12.678], [0.976, 8.637, 12.63], [1.817, 5.252, 12.595], [1.77, 12.282, 12.654], [7.053, 14.2, 14.41], [7.07, 9.621, 14.632], [6.992, 19.016, 14.791], [4.199, 14.286, 14.315], [4.389, 9.55, 14.254], [4.011, 18.942, 13.828], [5.486, 16.763, 14.653], [5.641, 11.921, 14.578], [5.557, 21.245, 14.611], [8.306, 16.542, 14.674], [8.499, 11.788, 14.737], [8.381, 21.327, 14.502], [6.954, 16.11, 16.862], [6.986, 11.418, 16.876], [7.026, 20.82, 16.829], [4.222, 16.107, 16.866], [4.304, 11.424, 16.906], [4.199, 20.812, 16.827], [5.621, 13.784, 16.734], [5.63, 9.037, 16.775], [5.583, 18.48, 16.87], [8.397, 13.783, 16.755], [8.427, 9.048, 16.795], [8.399, 18.429, 16.859], [7.004, 13.196, 19.07], [7.004, 8.495, 19.07], [7.004, 17.898, 19.07], [4.236, 13.196, 19.07], [4.236, 8.495, 19.07], [4.236, 17.898, 19.07], [5.62, 15.547, 19.07], [5.62, 10.846, 19.07], [5.62, 20.248, 19.07], [8.388, 15.547, 19.07], [8.388, 10.846, 19.07], [8.388, 20.248, 19.07], [7.004, 15.046, 21.286], [7.004, 10.345, 21.286], [7.004, 19.747, 21.286], [4.236, 15.046, 21.286], [4.236, 10.345, 21.286], [4.236, 19.747, 21.286], [5.62, 12.695, 21.286], [5.62, 7.994, 21.286], [5.62, 17.397, 21.286], [8.388, 12.695, 21.286], [8.388, 7.994, 21.286], [8.388, 17.397, 21.286]]}, "structure_relaxed_by_DFT": {"cell_angstrom": [[5.536, 0.0, 0.0], [0.0, 14.104, 0.0], [0.0, 0.0, 26.786]], "elements": ["Si", "Si", "Si", "Si", "Ir", "Ir", "Ir", "Ir", "Ir", "Ir", "Ir", "Ir", "Si", "Si", "Si", "Si", "Si", "Si", "Si", "Si", "Ir", "Ir", "Ir", "Ir", "Ir", "Ir", "Ir", "Ir", "Si", "Si", "Si", "Si", "Si", "Si", "Si", "Si", "Ir", "Ir", "Ir", "Ir", "Ir", "Ir", "Ir", "Ir", "Si", "Si", "Si", "Si", "Cu", "Cu", "Cu", "Cu", "Cu", "Cu", "Au", "Au", "Au", "Au", "Au", "Au", "Cu", "Cu", "Cu", "Cu", "Cu", "Cu", "Au", "Au", "Au", "Au", "Au", "Au", "Cu", "Cu", "Cu", "Cu", "Cu", "Cu", "Au", "Au", "Au", "Au", "Au", "Au", "Cu", "Cu", "Cu", "Cu", "Cu", "Cu", "Au", "Au", "Au", "Au", "Au", "Au"], "positions_angstrom": [[4.542, 5.687, 5.501], [4.542, 12.739, 5.501], [3.764, 2.162, 5.5], [3.764, 9.214, 5.5], [0.044, 0.661, 6.12], [0.044, 7.713, 6.12], [2.728, 4.188, 6.122], [2.728, 11.24, 6.122], [5.46, 3.663, 6.328], [5.46, 10.715, 6.328], [2.848, 0.137, 6.325], [2.848, 7.189, 6.325], [1.053, 5.709, 6.996], [1.053, 12.761, 6.996], [1.719, 2.183, 6.997], [1.719, 9.235, 6.997], [4.516, 0.158, 8.15], [4.516, 7.21, 8.15], [3.79, 3.684, 8.152], [3.79, 10.736, 8.152], [0.01, 2.192, 8.902], [0.01, 9.244, 8.902], [2.758, 5.718, 8.902], [2.758, 12.77, 8.902], [5.52, 5.23, 9.168], [5.523, 12.285, 9.185], [2.787, 1.724, 9.168], [2.782, 8.783, 9.108], [1.064, 0.214, 9.916], [1.032, 7.288, 9.825], [1.708, 3.726, 9.915], [1.723, 10.773, 9.96], [3.805, 5.147, 10.998], [3.782, 12.239, 11.053], [4.555, 1.675, 11.048], [4.521, 8.76, 11.017], [0.066, 3.724, 11.867], [0.007, 10.749, 11.895], [2.755, 0.205, 11.846], [2.72, 7.252, 11.582], [5.497, 6.636, 11.803], [5.522, 13.721, 11.942], [2.843, 3.165, 11.9], [2.775, 10.21, 12.042], [1.022, 1.694, 12.644], [0.964, 8.652, 12.599], [1.822, 5.278, 12.576], [1.784, 12.287, 12.636], [7.048, 14.183, 14.349], [7.067, 9.615, 14.58], [6.996, 18.997, 14.748], [4.192, 14.255, 14.223], [4.402, 9.536, 14.164], [4.01, 18.914, 13.885], [5.484, 16.76, 14.608], [5.644, 11.918, 14.54], [5.574, 21.232, 14.561], [8.299, 16.509, 14.626], [8.502, 11.759, 14.702], [8.397, 21.317, 14.43], [6.946, 16.143, 16.802], [6.989, 11.451, 16.818], [7.048, 20.84, 16.757], [4.229, 16.135, 16.808], [4.32, 11.455, 16.85], [4.196, 20.834, 16.756], [5.618, 13.814, 16.646], [5.643, 9.046, 16.713], [5.585, 18.508, 16.799], [8.398, 13.802, 16.683], [8.443, 9.08, 16.701], [8.403, 18.444, 16.782], [7.012, 13.19, 18.968], [7.012, 8.489, 18.968], [7.012, 17.892, 18.968], [4.244, 13.19, 18.968], [4.244, 8.489, 18.968], [4.244, 17.892, 18.968], [5.628, 15.541, 18.968], [5.628, 10.84, 18.968], [5.628, 20.242, 18.968], [8.396, 15.541, 18.968], [8.396, 10.84, 18.968], [8.396, 20.242, 18.968], [7.012, 15.04, 21.184], [7.012, 10.339, 21.184], [7.012, 19.741, 21.184], [4.244, 15.04, 21.184], [4.244, 10.339, 21.184], [4.244, 19.741, 21.184], [5.628, 12.689, 21.184], [5.628, 7.988, 21.184], [5.628, 17.39, 21.184], [8.396, 12.689, 21.184], [8.396, 7.988, 21.184], [8.396, 17.39, 21.184]]}, "run_times": ["search of a film's placings with PET-MAD (96 atoms): 84 s on 16 vCPUs (AMD EPYC).", "r²SCAN+rVV10 relaxation of a slab, 5 runs (48 to 96 atoms): 75 to 262 s each on 16 vCPUs (AMD EPYC, Intel Xeon)."]}